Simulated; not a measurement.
{"formula": "Nb14RhPd", "space_group": "Cmmm", "property": "orbital make-up of the electronic states", "method": {"name": "r²SCAN, with Löwdin's projections of the states", "program": "our DFT code", "known_error": "In our tests on 61 crystals, our DFT code and VASP agreed within 0.05 eV on a centre and 1 point on a share nine times in ten, but another choice of orbitals often changes a share by 10 to 60% of itself, and typically moves a centre by 0.1 eV, or by 0.3 for an early metal's d and 0.7 for a metal's p."}, "notes": ["Our DFT code projects the states on free atoms' orbitals, made orthogonal by Löwdin's method, and our own script averages over energy, so counts and shares are approximate.", "A shell's centre is the mean energy of the middle 80% of its filled states, over all its element's atoms, and its marks are the means around their 10% and 90% points. Its count includes its share of the bonds, so a formally empty shell has one too.", "Energies are from the Fermi level, and states are counted down to −12 eV, or −17 for Nb 4d. A shell may have gaps between its marks, so its centre is a mean and needn't be a level. Weight in a distant band can pull a mark far out, and the centre too.", "Densities of states are of both spins, and are converged to about 5%, except beside narrow peaks and in dips. Those at the Fermi level are averaged over about 0.1 eV, so beside a steep edge they take in its tail.", "The rest of the states lies in shells that aren't named, such as most elements' outer s, or in no orbital, as between the atoms. Most metals' empty p shells aren't projected on, so their neighbours' counts and shares take in part of that weight."], "structure": {"cell": {"a": 6.6, "b": 9.347, "c": 9.075}, "sites": [["Nb", "2a", 0, 0, 0], ["Nb", "2b", 0.5, 0, 0], ["Nb", "4e", 0.25, 0.25, 0], ["Nb", "4f", 0.25, 0.25, 0.5], ["Nb", "8n", 0, 0.249, 0.2553], ["Nb", "8o", 0.2542, 0, 0.2547], ["Rh", "2c", 0.5, 0, 0.5], ["Pd", "2d", 0, 0, 0.5]], "relaxed_in": "r²SCAN", "starting_structure": "a calculated one from the Alexandria database"}, "values": {"filled_shells": {"Nb 4d": {"electrons_per_atom": 4.2, "centre_eV": -1.85, "lower_mark_eV": -3.8, "upper_mark_eV": -0.4}, "Rh 4d": {"electrons_per_atom": 8.2, "centre_eV": -3.25, "lower_mark_eV": -4.3, "upper_mark_eV": -1.4}, "Pd 4d": {"electrons_per_atom": 9.1, "centre_eV": -4.09, "lower_mark_eV": -4.7, "upper_mark_eV": -2.1}}, "states_at_the_fermi_level_per_eV_per_atom": 0.89, "mean_states_per_eV_per_atom_in_ranges_from_the_fermi_level": {"−1.5 to 0 eV": 1.23, "−0.3 to 0 eV": 0.97, "0 to 0.3 eV": 0.82, "0 to 1.5 eV": 0.76}, "shares_at_the_fermi_level_percent": {"Nb 4d": 81, "Rh 4d": 3, "Pd 4d": 2, "the rest": 14}, "states_at_the_fermi_level_per_eV_per_atom_of_its_element": {"Nb 4d": 0.82, "Rh 4d": 0.4, "Pd 4d": 0.35}}, "ground_state": {"method": "r²SCAN", "program": "our DFT code", "energy_above_hull_meV_per_atom": 28, "magnetic_order": "none"}, "notes_on_the_results": {"notes": ["Within 1.5 eV of the Fermi level the density of states, per eV and atom and averaged over about 0.1 eV, is highest (1.45) at −0.50 eV. Within 1.5 eV of the Fermi level it is lowest (0.56) at +1.10 eV."]}, "run_times": {"this_property": ["Our DFT code, r²SCAN single point with density of states (16 atoms, 196 k-points, 1,152-point k-mesh for the density of states): 53 s on 16 vCPUs (AMD EPYC)."]}}